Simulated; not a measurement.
{"formula": "YScTeO6", "space_group": "P-31c", "property": "Seebeck coefficient against doping and temperature", "of": {"carriers": "electrons"}, "method": {"name": "Boltzmann equation at a constant relaxation time, on HSE06's bands with spin–orbit coupling, as our own script fitted them to its levels and r²SCAN's", "program": "The DFT code and BoltzTraP2 26.3.1", "known_error": "In our only tests with gaps over 1 eV in r²SCAN, on three oxides and TiCoSb, whose gaps reach 2.2 eV, it fell short of all 14 measured coefficients, typically by a third. Our checks add no k-points between the lines that a note describes, so a value can occasionally be off by several times what they show, above all where many bands cross near an edge, as in a supercell."}, "notes": ["Each mass is that of one parabolic band with as many electrons and the same conductivity or Seebeck coefficient.", "The values without an axis are for grains of all orientations side by side.", "While one sign of carrier conducts, the coefficient depends on how the relaxation time changes with energy, and not on its length. The second set of values has scattering in proportion to the density of states, which in doped crystals missed measurements by more, nearly always falling short, and sometimes had the wrong sign.", "Doping only moves the Fermi level in the static crystal's bands, which is crude at 10²¹ per cm³. Phonon drag and polarons are left out, and whether the crystal can be so doped or so heated isn't calculated.", "The remaining notes are on the crystal's structure and ground state.", "The gap in r²SCAN is typically 20 to 30% too narrow, by our tests."], "caution": "Some of these results are doubtful; see the notes after them.", "structure": {"cell": {"a": 5.288, "c": 9.586}, "sites": [["Y", "2b", 0, 0, 0], ["Sc", "2c", "1/3", "2/3", 0.25], ["Te", "2d", "2/3", "1/3", 0.25], ["O", "12i", 0.0255, 0.3697, 0.6379]], "relaxed_in": "r²SCAN", "starting_structure": "a calculated one from the Alexandria database"}, "values": {"net_doping_per_cm3": [1e+18, 1e+19, 1e+20, 1e+21], "seebeck_coefficient_microvolt_per_K": {"300 K": [-651, -453, -259, -92], "600 K": [-735, -536, -339, -153], "900 K": [-775, -577, -379, -185]}, "seebeck_coefficient_with_scattering_by_density_of_states_microvolt_per_K": {"300 K": [-596, -398, -206, -54], "600 K": [-686, -488, -292, -114], "900 K": [-736, -538, -341, -152]}, "seebeck_coefficient_by_axis_microvolt_per_K": {"a": {"300 K": [-652, -454, -260, -92], "600 K": [-738, -540, -342, -157], "900 K": [-780, -581, -383, -190]}, "c": {"300 K": [-648, -450, -256, -92], "600 K": [-730, -531, -334, -145], "900 K": [-767, -569, -371, -175]}}, "conductivity_over_relaxation_time_1e18_per_ohm_m_s": {"300 K": [0.021, 0.21, 2.1, 18], "600 K": [0.017, 0.17, 1.7, 15], "900 K": [0.015, 0.15, 1.4, 13]}, "conductivity_over_relaxation_time_by_axis_1e18_per_ohm_m_s": {"a": {"300 K": [0.02, 0.2, 2.0, 17], "600 K": [0.017, 0.17, 1.7, 15], "900 K": [0.014, 0.14, 1.4, 13]}, "c": {"300 K": [0.023, 0.23, 2.3, 19], "600 K": [0.019, 0.19, 1.8, 16], "900 K": [0.015, 0.15, 1.5, 13]}}, "fermi_level_above_the_conduction_band_bottom_eV": {"300 K": [-0.13, -0.07, -0.01, 0.09], "600 K": [-0.32, -0.2, -0.08, 0.06], "900 K": [-0.54, -0.36, -0.18, 0.02]}, "conductivity_mass_in_electron_masses": {"300 K": [1.3, 1.3, 1.3, 1.6], "600 K": [1.6, 1.6, 1.6, 1.8], "900 K": [1.9, 1.9, 2.0, 2.1]}, "seebeck_mass_in_electron_masses": {"300 K": [3.4, 3.4, 3.4, 3.3], "600 K": [3.2, 3.2, 3.2, 3.1], "900 K": [3.0, 3.0, 2.9, 2.8]}, "highest_power_factor_over_relaxation_time_1e10_W_per_m_K2_s": {"300 K": 18, "600 K": 36, "900 K": 45}, "doping_at_that_power_factor_per_cm3": {"300 K": 4e+20, "600 K": 8e+20, "900 K": 1e+21}, "seebeck_coefficient_at_that_power_factor_microvolt_per_K": {"300 K": -157, "600 K": -170, "900 K": -185}, "gap_of_these_bands_eV": 5.36}, "ground_state": {"method": "r²SCAN", "program": "dft", "energy_above_hull_meV_per_atom": 33, "magnetic_order": "none"}, "notes_on_the_results": {"notes": ["The bands are r²SCAN's, corrected by a fit to HSE06's own levels at 38 k-points. Near the edges the fit misses a point that is left out of it by about 3 meV, on average.", "The bands have a gap of 5.36 eV, against a gap of 4.15 eV in r²SCAN with spin–orbit coupling.", "Within 0.3 eV of their bottom, the conduction bands have minima at M (3 valleys), at Γ (one valley, 0.01 eV higher) and at a point near k = (0.67, −0.33, 0.48) (2 valleys, 0.17 eV higher). Here k is in the reciprocal axes of the conventional cell. Valleys with a barrier of under 15 meV between them count as one. Where two bands cross, the interpolation can make the crossing look like a valley.", "The sums count the calculated bands' states within 1.2 eV of the band edges, with BoltzTraP2's limit on the Fermi function's argument (fd._FD_XMAX) set to 60. For the second set, our script finds the mean squared velocity at each energy in bins of 0.005 meV, on up to eight randomly shifted k-meshes.", "BoltzTraP2 interpolated the bands from 296 k-points that symmetry leaves distinct, and misses further points near the edges by about 1 meV. The crystal's lattice planes lie up to 9.6 Å apart, so each k-point near a band edge was put on a line of 16 across the zone, at right angles to those planes. As a check, the sums were repeated with lines of half as many, and with a Fourier series that is smoother from one line to the next, each time with other random shifts. That changes the given tables of Seebeck coefficients and conductivities by 3% or less, with a coefficient's size taken as at least 86 μV/K and at most 500.", "The highest power factor is sought among the dopings of 10¹⁷ to 10²¹ per cm³ that give the coefficient the carriers' own sign, and leave the Fermi level within 0.5 eV of the gap. At 900 K it is still rising at one of those limits."]}, "run_times": {"this_property": ["r²SCAN+SOC single point with band energies, 5 runs (18 atoms, 48 k-points): from 9 s (bands at 8 k-points) to 28 s (bands at 61 k-points) on 16 vCPUs, summing to 89 s.", "Gaussian-process model of a hybrid's correction to the bands, 3 runs: 1 to 2 s each on 4 vCPUs (Intel Xeon), summing to 5 s.", "HSE06+SOC single point with band energies, 4 runs (18 atoms, 32 k-points, light settings): from 67 s (bands at 6 k-points) to 3.2 min (bands at 9 k-points) on 32 vCPUs, summing to 8.5 min.", "r²SCAN+SOC single point with band energies, 2 runs (18 atoms, 48 k-points): 44 s (bands at 87 k-points) and 45 s (bands at 88 k-points) on 16 vCPUs (Intel Xeon).", "BoltzTraP2, band interpolation and Boltzmann transport, 3 runs (18 atoms, 15 bands): from 19 s (152 irreducible k-points) to 23 s (296 irreducible k-points) on 4 vCPUs (AMD EPYC), summing to 63 s.", "BoltzTraP2, band interpolation and search for valleys (18 atoms, 15 bands, 127 irreducible k-points): 3 s on 4 vCPUs (AMD EPYC).", "Together these used 5.4 vCPU-hours."]}}